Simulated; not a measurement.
{"formula": "Ti5Ge3", "space_group": "P6_3/mcm", "property": "relaxed structure and ground state", "method": {"name": "r²SCAN-L", "program": "VASP 6.6.1", "in_general": "The crystal is relaxed with density functional theory in VASP, a plane-wave PAW code, using r²SCAN-L, a meta-GGA functional that takes the density's Laplacian in place of the orbitals' kinetic energy, with spin. DFT starts from a learned potential's guess (PET-MAD or PET-OMat) where that lies near the starting structure, and from the starting structure too where the guess goes far. A few collinear magnetic orders are tried wherever a moment survives, and the relaxation keeps the starting symmetry unless such an order lowers it. All this is at 0 K, for perfectly ordered crystals, without zero-point energy, spin–orbit coupling, a Hubbard U or long-range dispersion forces. VASP gives the energies, forces and stresses, and our own optimiser moves the atoms and the cell, with the stress corrected for the finite cutoff. With moments it converges badly in VASP at these settings. In our tests on 16 small magnets a tenth of its runs failed, and only four crystals had a result after four or more hours on 16 CPUs. Four elements that it doesn't take here converged in it to energies that seem too low by over 0.1 eV per atom, and a compound could do the same.", "caveats": ["In our tests this functional took one or more elements, which it isn't run on, to energies that seem too low by over 0.1 eV per atom. A compound could do the same."]}, "structure": {"cell": {"a": 7.55, "c": 5.2}, "sites": [["Ti", "4d", "1/3", "2/3", 0], ["Ti", "6g", 0.2512, 0, 0.25], ["Ge", "6g", 0.6112, 0, 0.25]], "relaxed_in": "r²SCAN-L", "starting_structure": "a measured one from the Crystallography Open Database", "before_relaxation": {"space_group": "P6_3/mcm", "cell": {"a": 7.537, "c": 5.223}, "sites": [["Ti", "4d", "1/3", "2/3", 0], ["Ti", "6g", 0.23, 0, 0.25], ["Ge", "6g", 0.6, 0, 0.25]]}}, "values": {"volume_Å3_per_atom": 16.04, "density_g_per_cm3": 5.91, "formation_energy_eV_per_atom": -0.68, "band_gap_eV": 0.0, "magnetic_order": "none"}, "measured": ["Measured at an unlisted temperature: a = 7.537 Å and c = 5.223 Å (Journal of Metals 3, 772, 1951; COD 1539020). The relaxed volume is 0.1% smaller. In the measured cell, the relaxed fractional coordinates put every atom within 0.16 Å of its measured place."], "notes_on_the_results": {"notes": ["Relaxed Ti₅Ge₃: space group P6_3/mcm, 16 atoms in the primitive cell, 16.04 Å³ per atom, 5.91 g/cm³", "Neighbours: Ti1 has 8 Ti (2 at 2.60 and 6 at 3.16 Å) and 6 Ge at 2.67 Å. Ti2 has 5 Ge (2 at 2.58, 1 at 2.72 and 2 at 2.80 Å) and 10 Ti (4 at 3.16, 4 at 3.22 and 2 at 3.28 Å). Ge has 9 Ti at 2.58 to 2.80 Å. The shortest Ge–Ge distance is 3.09 Å.", "Formation energy: −0.680 eV per atom, from hcp Ti (space group P6_3/mmc) and Ge (space group Fd-3m).", "Magnetism: no moments. No lower state came from starting with parallel spins.", "Band gap (r²SCAN-L): none, so it is a metal. The density of states at the Fermi level, averaged over about 0.1 eV, is 0.61 per eV per atom."]}, "run_times": {"this_calculation": ["VASP, r²SCAN-L single point, 2 runs (16 atoms, light settings): 9.0 min (150 k-points) and 63 min (36 k-points, spin-polarised) on 4 vCPUs (Intel Xeon).", "VASP, r²SCAN-L single point, 2 runs (16 atoms): 9.9 min (216 k-points) and 51 min (150 k-points, spin-polarised, light settings) on 16 vCPUs.", "The learned potential PET-OMat, finite-difference Hessian to precondition DFT's relaxation, 2 runs (16 atoms): 10 to 18 s each on 4 vCPUs (AMD EPYC).", "VASP, r²SCAN-L relaxation, 2 runs (16 atoms, 4 steps): 10 min (96 k-points) and 23 min (216 k-points) on 16 vCPUs (AMD EPYC).", "VASP, r²SCAN-L single point with band energies (16 atoms, 216 k-points, bands at 68 k-points): 14 min on 16 vCPUs (AMD EPYC).", "Together these used 34 vCPU-hours."]}}